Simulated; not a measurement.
{"formula": "Nb2VFe", "space_group": "P4/mmm", "property": "orbital make-up of the electronic states", "method": {"name": "r²SCAN, with Löwdin's projections of the states", "program": "our DFT code", "known_error": "In our tests on 61 crystals, our DFT code and VASP agreed within 0.05 eV on a centre and 1 point on a share nine times in ten, but another choice of orbitals often changes a share by 10 to 60% of itself, and typically moves a centre by 0.1 eV, or by 0.3 for an early metal's d and 0.7 for a metal's p."}, "notes": ["Our DFT code projects the states on free atoms' orbitals, made orthogonal by Löwdin's method, and our own script averages over energy, so counts and shares are approximate.", "A shell's centre is the mean energy of the middle 80% of its filled states, over all its element's atoms, and its marks are the means around their 10% and 90% points. Its count includes its share of the bonds, so a formally empty shell has one too.", "Energies are from the Fermi level, and states are counted down to −12 eV, or −17 for Nb 4d and V 3d. A shell may have gaps between its marks, so its centre is a mean and needn't be a level. Weight in a distant band can pull a mark far out, and the centre too.", "Densities of states are of both spins, and are converged to about 5%, except beside narrow peaks and in dips. Those at the Fermi level are averaged over about 0.1 eV, so beside a steep edge they take in its tail.", "The rest of the states lies in shells that aren't named, such as most elements' outer s, or in no orbital, as between the atoms. Most metals' empty p shells aren't projected on, so their neighbours' counts and shares take in part of that weight.", "The remaining notes are on the crystal's structure and ground state.", "r²SCAN puts the magnetic metals Cr, Fe and Co too low in energy beside many of their compounds, so one that has been made can seem unstable, most of all where that element is among its competing phases.", "r²SCAN can give a metal moments that are too large, or that the real one lacks, and can choose the wrong order."], "structure": {"cell": {"a": 3.11, "c": 6.249}, "sites": [["Nb", "2g", 0, 0, 0.2544], ["V", "1c", 0.5, 0.5, 0], ["Fe", "1d", 0.5, 0.5, 0.5]], "relaxed_in": "r²SCAN", "starting_structure": "a calculated one from the Alexandria database"}, "values": {"filled_shells": {"Nb 4d": {"electrons_per_atom": 4.4, "centre_eV": -2.2, "lower_mark_eV": -3.9, "upper_mark_eV": -0.6}, "V 3d": {"electrons_per_atom": 3.9, "centre_eV": -1.42, "lower_mark_eV": -3.2, "upper_mark_eV": -0.3}, "Fe 3d": {"electrons_per_atom": 6.8, "centre_eV": -2.15, "lower_mark_eV": -3.6, "upper_mark_eV": -0.7}}, "states_at_the_fermi_level_per_eV_per_atom": 0.76, "mean_states_per_eV_per_atom_in_ranges_from_the_fermi_level": {"−1.5 to 0 eV": 1.36, "−0.3 to 0 eV": 0.79, "0 to 0.3 eV": 0.9, "0 to 1.5 eV": 0.78}, "shares_at_the_fermi_level_percent": {"Nb 4d": 35, "V 3d": 33, "Fe 3d": 18, "the rest": 13}, "states_at_the_fermi_level_per_eV_per_atom_of_its_element": {"Nb 4d": 0.54, "V 3d": 1.02, "Fe 3d": 0.55}}, "ground_state": {"method": "r²SCAN", "program": "our DFT code", "energy_above_hull_meV_per_atom": 81, "magnetic_order": "ferrimagnetic"}, "notes_on_the_results": {"notes": ["Within 1.5 eV of the Fermi level the density of states, per eV and atom and averaged over about 0.1 eV, is highest (1.83) at −0.80 eV. Within 1.5 eV of the Fermi level it is lowest (0.53) at +0.95 eV."]}, "run_times": {"this_property": ["Our DFT code, r²SCAN single point with density of states (4 atoms, 726 k-points, 4,851-point k-mesh for the density of states, spin-polarised): 60 s on 4 vCPUs (AMD EPYC)."]}}